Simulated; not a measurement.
{"formula": "ScTiRu2", "space_group": "P4/mmm", "property": "plasma frequency and Fermi velocity", "method": {"name": "r²SCAN", "program": "The DFT code and BoltzTraP2 26.3.1", "known_error": "In our tests on 28 metals, its plasma frequencies missed the measured ones by 13% in the median and were mostly too high, most of all in the magnets Fe and FeSn, at 1.7 and 2.6 times the measured."}, "notes": ["BoltzTraP2 interpolated the bands from 288 irreducible k-points. The sums over the Fermi surface are at 300 K, without spin–orbit coupling. The plasma frequency is Drude's, unscreened. All electrons are taken to have one mean free path λ, which isn't calculated. Correlations that make electrons heavier are left out."], "structure": {"cell": {"a": 3.116, "c": 6.31}, "sites": [["Sc", "1a", 0, 0, 0], ["Ti", "1b", 0, 0, 0.5], ["Ru", "2h", 0.5, 0.5, 0.2655]], "relaxed_in": "r²SCAN", "starting_structure": "a calculated one from the Open Quantum Materials Database"}, "values": {"plasma_frequency_eV": 5.9, "rms_fermi_velocity_1e5_m_per_s": 6.91, "resistivity_times_mean_free_path_1e-16_ohm_m2": 10.6, "lowest_plasma_frequency_eV": 5.74, "highest_plasma_frequency_eV": 5.97, "resistivity_times_mean_free_path_along_best_axis_1e-16_ohm_m2": 10.1, "resistivity_times_mean_free_path_along_worst_axis_1e-16_ohm_m2": 11.8}, "ground_state": {"method": "r²SCAN", "program": "dft", "energy_above_hull_meV_per_atom": 0, "magnetic_order": "none"}, "notes_on_the_results": {"notes": ["The plasma frequency is 5.97 eV in the ab plane and 5.74 along c, with a root mean square of 5.90. On their own k-mesh, these sums have 0.43 states per eV and atom at the Fermi level.", "The resistivity times λ is 10.1 × 10⁻¹⁶ Ω m² in the ab plane and 11.8 along c, with a harmonic mean of 10.6."]}, "run_times": {"this_property": ["r²SCAN single point with band energies, 3 runs (4 atoms, 810 k-points): from 8 s (bands at 126 k-points) to 10 s (bands at 320 k-points) on 4 vCPUs (AMD EPYC), summing to 27 s.", "BoltzTraP2, band interpolation and Boltzmann transport, 2 runs (4 atoms, 5 bands): 13 s (288 irreducible k-points) and 14 s (126 irreducible k-points) on 4 vCPUs (AMD EPYC).", "Together these used 3.6 vCPU-minutes."]}}